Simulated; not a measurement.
{"formula": "Sc3HfC2Se2", "space_group": "P3m1", "property": "relaxed structure and formation energy", "method": {"name": "r²SCAN", "program": "dft", "known_error": "On compounds other than oxides and halides in our tests, it missed measured formation enthalpies by 0.06 eV per atom and volumes by 1.6% on average. Its competing phases and elements may have used any of our builds. Put on one zero, their energies agreed within 0.13 meV per atom in nine of ten, but about one magnetic run in fifty ended in another state."}, "notes": ["A learned potential took the relaxation's first steps, and DFT finished it. No distortion of lower symmetry was looked for, except any that an order of spins or orbitals brings, so the crystal may be unstable against one.", "The values with spin–orbit coupling rest on a further run, with no atom moved. All the others leave it out.", "The hull is built from a list of measured and predicted phases of these elements, in the same method. Most of those were relaxed by a learned potential and then loosely by DFT, which in a few left the potential's cell as it was.", "In our tests the cohesive energies of 22 transition metals missed by 0.4 eV per atom on average, and a compound carries its elements' errors in proportion.", "The states at the Fermi level are averaged over about 0.1 eV.", "A label such as Sc1 counts that element's sites, in the structure's order.", "Our list of phases has no other structure of this formula, so none was compared."], "values": {"formation_energy_eV_per_atom": -1.375, "energy_above_hull_meV_per_atom": 58, "cohesive_energy_eV_per_atom": 6.22, "band_gap_eV": 0.0, "states_at_fermi_level_per_eV_per_atom": 0.29, "unenhanced_sommerfeld_coefficient_mJ_per_K2_per_mol_of_atoms": 0.7, "density_g_per_cm3": 6.34, "volume_Å3_per_atom": 16.22, "magnetic_order": "none", "formation_energy_with_spin_orbit_eV_per_atom": -1.373, "band_gap_with_spin_orbit_eV": 0.0, "states_at_fermi_level_with_spin_orbit_per_eV_per_atom": 0.3, "dimensions_of_bonding": 3, "is_polar": true, "nearest_neighbours_Å": {"Hf–C": 2.3, "Sc–C": 2.32, "Sc–Se": 2.72, "Hf–Se": 2.75}, "neighbours": {"Sc1": "3 C at 2.40 Å, 3 Se at 2.72 Å, 3 Hf at 3.15 Å and 6 Sc at 3.49 Å [ScC₃Se₃ octahedron, angles 80 to 93°]", "Sc2": "3 C at 2.36 Å, 3 Se at 2.75 Å and 9 Sc (3 at 3.13 and 6 at 3.49 Å) [ScC₃Se₃ octahedron, angles 79 to 95°]", "Sc3": "3 C at 2.32 Å, 3 Se at 2.80 Å and 9 Sc (3 at 3.13 and 6 at 3.49 Å) [ScC₃Se₃ octahedron, angles 77 to 97°]", "Hf": "3 C at 2.30 Å, 3 Se at 2.75 Å, 3 Sc at 3.15 Å and 6 Hf at 3.49 Å [HfC₃Se₃ octahedron, angles 79 to 98°]", "C1": "6 Sc (3 at 2.32 and 3 at 2.36 Å)", "C2": "3 Hf at 2.30 Å and 3 Sc at 2.40 Å", "Se1": "3 Hf at 2.75 Å and 3 Sc at 2.80 Å", "Se2": "6 Sc (3 at 2.72 and 3 at 2.75 Å)"}, "lowest_mixture_of_other_formulas": [{"formula": "Sc6CSe5", "space_group": "C2/m", "share_of_atoms": 0.375, "formation_energy_eV_per_atom": -1.71, "structure_is_by_analogy": true}, {"formula": "Sc2CSe", "space_group": "P6_3/mmc", "share_of_atoms": 0.375, "formation_energy_eV_per_atom": -1.387, "structure_is_from": "OQMD"}, {"formula": "HfC", "space_group": "Fm-3m", "share_of_atoms": 0.25, "formation_energy_eV_per_atom": -1.086, "structure_is_from": "the Materials Project"}], "energy_above_that_mixture_meV_per_atom": 58}, "structure": {"cell": {"a": 3.486, "c": 12.332}, "sites": [["Sc", "1a", 0, 0, 0], ["Sc", "1a", 0, 0, 0.3004], ["Sc", "1b", "1/3", "2/3", 0.4947], ["Hf", "1b", "1/3", "2/3", 0.8039], ["C", "1c", "2/3", "1/3", 0.4002], ["C", "1c", "2/3", "1/3", 0.8945], ["Se", "1a", 0, 0, 0.6522], ["Se", "1b", "1/3", "2/3", 0.1487]], "relaxed_in": "r²SCAN", "before_relaxation": {"source": "a calculated one from the Open Quantum Materials Database", "space_group": "P3m1", "cell": {"a": 3.485, "c": 12.383}, "sites": [["Sc", "1a", 0, 0, 0], ["Sc", "1a", 0, 0, 0.3011], ["Sc", "1b", "1/3", "2/3", 0.4947], ["Hf", "1b", "1/3", "2/3", 0.804], ["C", "1c", "2/3", "1/3", 0.4009], ["C", "1c", "2/3", "1/3", 0.8949], ["Se", "1a", 0, 0, 0.6523], ["Se", "1b", "1/3", "2/3", 0.1491]]}}, "notes_on_the_results": {"notes": ["Through its 3 C and 3 Se, Sc1 shares a face with 1 Sc, edges with 6 Sc and 3 Hf, and corners with 6 Sc (Sc–Se–Sc 137°) and 3 Hf. Through its 3 C and 3 Se, Sc2 shares a face with 1 Sc, edges with 9 Sc, and corners with 9 Sc (Sc–C/Se–Sc 137 to 179°). Through its 3 C and 3 Se, Sc3 shares a face with 1 Hf, edges with 9 Sc, and corners with 3 Sc (Sc–C–Sc 179°) and 6 Hf. Through its 3 C and 3 Se, Hf shares a face with 1 Sc, edges with 3 Sc and 6 Hf, and corners with 9 Sc.", "The formation energy is relative to hcp Sc (ferromagnetic in r²SCAN, unlike the real metal; the moments lower that metal by about 40 meV per Sc atom), hcp Hf, graphite and trigonal Se.", "No lower state came from starting with parallel or opposed spins."]}, "run_times": {"relaxation_and_ground_state": ["The learned potential PET-MAD, first guess at the structure, which DFT may not use (8 atoms): 17 s on 4 vCPUs (AMD EPYC).", "r²SCAN single point, 8 runs: from 10 s (8 atoms, 288 k-points, light settings) to 26 s (16 atoms, 144 k-points, spin-polarised, light settings) on 4 vCPUs (AMD EPYC), summing to 2.3 min.", "r²SCAN single point, 2 runs (16 atoms, spin-polarised, light settings): 19 s (150 k-points) and 19 s (144 k-points) on 16 vCPUs (AMD EPYC).", "r²SCAN relaxation (8 atoms, 324 k-points, 5 steps): 26 s on 4 vCPUs (AMD EPYC).", "r²SCAN single point with band energies (8 atoms, 450 k-points, bands at 182 k-points): 11 s on 16 vCPUs (AMD EPYC).", "r²SCAN single point with density of states (8 atoms, 225 k-points, 1,800-point k-mesh for the density of states): 24 s on 4 vCPUs (AMD EPYC).", "r²SCAN+SOC single point with density of states (8 atoms, 225 k-points, 1,800-point k-mesh for the density of states): 31 s on 16 vCPUs (AMD EPYC).", "Together these used 35 vCPU-minutes."]}}